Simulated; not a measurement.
{"formula": "Li3PaSe4", "space_group": "P2/c", "property": "spin–orbit splittings at the band edges", "method": {"name": "r²SCAN with spin–orbit coupling", "program": "dft", "known_error": "In our tests on 11 semiconductors with no atom heavier than tellurium, r²SCAN's split-off energies were typically 5% under the measured ones (in Carrier and Wei, arXiv:cond-mat/0403409), while its gaps are usually too narrow, and its spin splittings have had only one test against measurement (Sakano et al., arXiv:1205.3005)."}, "notes": ["The bands, and so the gap, were made self-consistent with spin–orbit coupling, with no atom moved.", "The crystal has an inversion, which with time reversal keeps every level twofold, so no band's spins are split.", "Coordinates of k are in the reciprocal axes of the conventional cell.", "The remaining notes are on the crystal's structure and ground state.", "Few compounds of Pa have been made, so a missing competing phase is likelier than usual.", "The gap in r²SCAN is typically 20 to 30% too narrow, by our tests.", "With spin–orbit coupling a gap in r²SCAN is usually too narrow, so it needn't be nearer the real one than the gap without."], "structure": {"cell": {"a": 6.823, "b": 7.975, "c": 6.961, "beta": 110.09}, "sites": [["Li", "2e", 0, 0.1043, 0.25], ["Li", "2e", 0, 0.6425, 0.25], ["Li", "2f", 0.5, 0.8845, 0.25], ["Pa", "2f", 0.5, 0.3545, 0.25], ["Se", "4g", 0.2454, 0.1246, 0.0071], ["Se", "4g", 0.2581, 0.3856, 0.4997]], "relaxed_in": "r²SCAN", "starting_structure": "a calculated one from the Alexandria database"}, "values": {"r²SCAN_gap_without_the_coupling_eV": 1.57, "r²SCAN_gap_with_the_coupling_eV": 1.41, "valence_top_at": "near k = (0.42, 0, −0.5)", "conduction_bottom_at": "near k = (0.25, 0, −0.25)", "valence_spin_splitting_meV": 0, "valence_spin_splitting_coefficient_α_eV_Å": 0, "conduction_spin_splitting_meV": 0, "conduction_spin_splitting_coefficient_α_eV_Å": 0}, "ground_state": {"method": "r²SCAN", "program": "dft", "energy_above_hull_meV_per_atom": 0, "magnetic_order": "none"}, "notes_on_the_results": {"notes": ["Without the coupling, neither edge is a threefold level that lies clear of the other bands, so no split-off energy is given."]}, "run_times": {"this_property": ["r²SCAN+SOC single point with band energies (16 atoms, 36 k-points, with a search for the band edges over many further k-points): 22 s on 16 vCPUs (Intel Xeon)."]}}